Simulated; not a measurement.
{"formula": "Tl3MoBr2Cl6", "space_group": "P-1", "property": "magnetic ground state among collinear orders", "method": {"name": "r²SCAN+U+rVV10 (U = 2.7 eV on Mo)", "program": "dft", "known_error": "On oxides and halides with a U in our tests, it told rightly whether a magnet has a net moment or is an antiferromagnet in 158 of 184, missed measured ordered moments by 0.3 μB on average, and gave an order to 10 of 11 that really have none. Its competing phases and elements may have used any of our builds. Put on one zero, their energies agreed within 0.13 meV per atom in nine of ten, but about one magnetic run in fifty ended in another state."}, "notes": ["The moments are spins alone, and a site's is that within a sphere whose radius is about 0.4 of its atom's shortest bond. That holds only a third to three quarters of a 4d or 5d ion's spin.", "The values with spin–orbit coupling rest on a further run, with no atom moved and the spins started along c. All the others leave it out."], "caution": "Some of these results are doubtful; see the notes after them.", "values": {"magnetic_order": "antiferromagnetic", "kind_of_order_is_decided_in_this_method": true, "net_moment_μB_per_formula_unit": 0.0, "site_moments_μB": {"Mo": [2.09, -2.09]}, "with_spin_orbit": {"sizes_of_spin_moments_μB": {"Mo": 2.09}}, "without_it_on_the_same_k_points": {"sizes_of_spin_moments_μB": {"Mo": 2.09}}, "list_of_orders": [{"order": "the ground state's order (spins opposed in none of the Mo–Mo pairs at 6.27 Å, all at 7.03 Å and none at 8.01 Å)", "energy_meV_per_magnetic_atom": -0.8}, {"order": "spins opposed in none of the Mo–Mo pairs at 6.27 Å, none at 7.03 Å and all at 8.01 Å", "energy_meV_per_magnetic_atom": -0.5}, {"order": "parallel spins", "energy_meV_per_magnetic_atom": 0}, {"order": "spins opposed in all of the Mo–Mo pairs at 6.27 Å, all at 7.03 Å and all at 8.01 Å", "energy_meV_per_magnetic_atom": 0.3}]}, "structure": {"cell": {"a": 6.271, "b": 7.033, "c": 8.009, "alpha": 77.18, "beta": 75.2, "gamma": 88.78}, "sites": [["Tl", "1a", 0, 0, 0], ["Tl", "1c", 0, 0.5, 0], ["Tl", "1f", 0.5, 0, 0.5], ["Mo", "1g", 0, 0.5, 0.5], ["Br", "2i", 0.4774, 0.134, 0.1828], ["Cl", "2i", 0.0943, 0.7807, 0.6154], ["Cl", "2i", 0.2715, 0.3037, 0.6341], ["Cl", "2i", 0.2716, 0.6288, 0.2208]], "relaxed_in": "r²SCAN+U+rVV10 (U = 2.7 eV on Mo)", "starting_structure": "a calculated one from the Alexandria database"}, "ground_state": {"method": "r²SCAN+U+rVV10", "program": "dft", "energy_above_hull_meV_per_atom": 70}, "notes_on_the_results": {"notes": ["By their coarse meshes of k-points, the list's energies can be several meV off.", "The crystal's relaxation began in space group C2/m with 12 atoms in the primitive cell, and didn't keep that symmetry.", "Spins are parallel out to 6.27 Å, and opposed in all of the Mo–Mo pairs at 7.03 Å and in none at 8.01 Å. The spins form alternating (010) layers, 6.9 Å apart. With its spins parallel, the net moment is 3.00 μB per formula unit, which counts the spin outside the spheres too.", "This is the lowest state found from 18 collinear starts. The list's distances and energies, per Mo, are from rougher runs with fewer k-points, on one structure close to the final one. With the two compared states relaxed and with the full k-points, this state lies 0.8 meV per Mo below parallel spins. The list leaves out further states, from +0.6 up.", "The gap in r²SCAN+U+rVV10 may be too narrow, but a U on Mo or W can also open a gap in a crystal that is really a metal."]}}